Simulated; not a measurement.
{"series": "Crystals in C2/m with 2+2+2+2 Cu, 2+2+2 Se and 1+2 X in the primitive cell: Hall coefficients", "what_changes": "the element X, and at times its site or the structure's type", "about": "These values are gathered from the members' own records, and the series may have further members that aren't given here. A pair of members is compared in the methods that have both. The methods disagree on it if two put it in opposite orders, each by more than any stated margin, and it's otherwise too close to tell if one is within that margin. Signs are counted likewise. A percentage is null where the mean size is within the margin. Agreement between methods doesn't show that they're right.", "quantities": [{"quantity": "the mean weak-field Hall coefficient at 295 K, for equal mean free paths, in 1e-10 m³/C", "methods_and_checks": ["Plane-wave PAW DFT, on perfect crystals at zero pressure, some of which may really be disordered, or stable only at another pressure or temperature. The main method is r²SCAN. Every method takes the main one's 0 K lattice. The transport is semiclassical, and the scattering isn't calculated: all states are assumed to have equal paths. The mean is a third of the Hall tensor's trace, and is negative for electrons. Our Hall coefficients missed their lab check, which was fixed beforehand for equal paths. In 15 nonmagnetic compounds at room temperature, two of them silicides and none an aluminide, the main method's differed from the measured ones by a median 59%, with one sign wrong, and 5 of 14 elements' signs were wrong too. For equal times the compounds' differed by 57%, with no sign wrong. With the phonons' own scattering they differed by 39%, with no sign wrong, in the 14 that gave a value. Most of the measurements are of films or were read off figures, and three doubtful ones were left out. Other studies of three of our worst misses, which we looked for only afterwards, differ from those used by up to tenfold and lie nearer to ours, so these figures may overstate our errors up to twofold."], "members": [{"member": "Rb3Cu8Se6 (C2/m)", "note": "In HSE06 the program warned of a possible lower state, with a gap or unpaired spins, though true metals can get that warning too. None was searched for. In r²SCAN its ρλ differs 17-fold between directions, so a polycrystal's Hall coefficient can lie far from this mean. In HSE06 and r²SCAN with spin–orbit coupling it conducts so poorly in some direction that the Hall components with the current or the Hall voltage along it, and so their mean, may be numerically unsure.", "r²SCAN": 5.86, "PBEsol": 7.86, "LAK": 5.64, "HSE06": 6.45, "r²SCAN with spin–orbit coupling": 8.43}, {"member": "Cs3Cu8Se6 (C2/m)", "note": "In HSE06 the program warned of a possible lower state, with a gap or unpaired spins, though true metals can get that warning too. None was searched for. The mean Hall coefficient's sign depends on the scattering: r²SCAN's for equal paths is the opposite of that for equal times, and so may be wrong. In r²SCAN its bands' parts of the mean Hall coefficient for equal paths nearly cancel, so unequal scattering could change even its sign. In r²SCAN its ρλ differs 18-fold between directions, so a polycrystal's Hall coefficient can lie far from this mean. In LAK and r²SCAN with spin–orbit coupling it conducts so poorly in some direction that the Hall components with the current or the Hall voltage along it, and so their mean, may be numerically unsure.", "r²SCAN": 1.61, "PBEsol": 3.96, "LAK": 0.832, "HSE06": 1.3, "r²SCAN with spin–orbit coupling": 6.11}], "agreement": {"margin": 0.05, "all methods": {"on_each_member's_sign": {"agree": 2, "disagree": 0}, "on_each_pair's_order": {"agree": 1, "disagree": 0}}, "PBEsol against r²SCAN": {"on_each_member's_sign": {"agree": 2, "disagree": 0}, "on_each_pair's_order": {"agree": 1, "disagree": 0}, "mean_difference": 2.17, "mean_absolute_difference_as_percent_of_the_mean_size": 58.2, "mean_absolute_difference_in_changes_between_members_as_percent_of_their_mean_size": 8.2}, "LAK against r²SCAN": {"on_each_member's_sign": {"agree": 2, "disagree": 0}, "on_each_pair's_order": {"agree": 1, "disagree": 0}, "mean_difference": -0.499, "mean_absolute_difference_as_percent_of_the_mean_size": 13.4, "mean_absolute_difference_in_changes_between_members_as_percent_of_their_mean_size": 13.1}, "HSE06 against r²SCAN": {"on_each_member's_sign": {"agree": 2, "disagree": 0}, "on_each_pair's_order": {"agree": 1, "disagree": 0}, "mean_difference": 0.14, "mean_absolute_difference_as_percent_of_the_mean_size": 12.0, "mean_absolute_difference_in_changes_between_members_as_percent_of_their_mean_size": 21.2}, "r²SCAN with spin–orbit coupling against r²SCAN": {"on_each_member's_sign": {"agree": 2, "disagree": 0}, "on_each_pair's_order": {"agree": 1, "disagree": 0}, "mean_difference": 3.53, "mean_absolute_difference_as_percent_of_the_mean_size": 94.6, "mean_absolute_difference_in_changes_between_members_as_percent_of_their_mean_size": 45.4}}}, {"quantity": "the mean weak-field Hall coefficient at 295 K, for equal relaxation times, in 1e-10 m³/C", "methods_and_checks": ["Plane-wave PAW DFT, on perfect crystals at zero pressure, some of which may really be disordered, or stable only at another pressure or temperature. The main method is r²SCAN. Every method takes the main one's 0 K lattice. The transport is semiclassical, and the scattering isn't calculated: all states are assumed to have equal times. The mean is a third of the Hall tensor's trace, and is negative for electrons. Our Hall coefficients missed their lab check, which was fixed beforehand for equal paths. In 15 nonmagnetic compounds at room temperature, two of them silicides and none an aluminide, the main method's differed from the measured ones by a median 59%, with one sign wrong, and 5 of 14 elements' signs were wrong too. For equal times the compounds' differed by 57%, with no sign wrong. With the phonons' own scattering they differed by 39%, with no sign wrong, in the 14 that gave a value. Most of the measurements are of films or were read off figures, and three doubtful ones were left out. Other studies of three of our worst misses, which we looked for only afterwards, differ from those used by up to tenfold and lie nearer to ours, so these figures may overstate our errors up to twofold."], "members": [{"member": "Rb3Cu8Se6 (C2/m)", "note": "In HSE06 the program warned of a possible lower state, with a gap or unpaired spins, though true metals can get that warning too. None was searched for. In r²SCAN its ρλ differs 17-fold between directions, so a polycrystal's Hall coefficient can lie far from this mean. In HSE06 and r²SCAN with spin–orbit coupling it conducts so poorly in some direction that the Hall components with the current or the Hall voltage along it, and so their mean, may be numerically unsure.", "r²SCAN": 2.12, "PBEsol": 5.31, "LAK": 1.2, "HSE06": 0.292, "r²SCAN with spin–orbit coupling": -1.49}, {"member": "Cs3Cu8Se6 (C2/m)", "note": "In HSE06 the program warned of a possible lower state, with a gap or unpaired spins, though true metals can get that warning too. None was searched for. The mean Hall coefficient's sign depends on the scattering: r²SCAN's for equal paths is the opposite of that for equal times, and so may be wrong. In r²SCAN its bands' parts of the mean Hall coefficient for equal paths nearly cancel, so unequal scattering could change even its sign. In r²SCAN its ρλ differs 18-fold between directions, so a polycrystal's Hall coefficient can lie far from this mean. In LAK and r²SCAN with spin–orbit coupling it conducts so poorly in some direction that the Hall components with the current or the Hall voltage along it, and so their mean, may be numerically unsure.", "r²SCAN": -1.8, "PBEsol": 2.15, "LAK": -3.29, "HSE06": -3.77, "r²SCAN with spin–orbit coupling": -5.01}], "agreement": {"margin": 0.05, "all methods": {"on_each_member's_sign": {"agree": 0, "disagree": 2}, "on_each_pair's_order": {"agree": 1, "disagree": 0}}, "PBEsol against r²SCAN": {"on_each_member's_sign": {"agree": 1, "disagree": 1}, "on_each_pair's_order": {"agree": 1, "disagree": 0}, "mean_difference": 3.57, "mean_absolute_difference_as_percent_of_the_mean_size": 182.1, "mean_absolute_difference_in_changes_between_members_as_percent_of_their_mean_size": 19.4}, "LAK against r²SCAN": {"on_each_member's_sign": {"agree": 2, "disagree": 0}, "on_each_pair's_order": {"agree": 1, "disagree": 0}, "mean_difference": -1.21, "mean_absolute_difference_as_percent_of_the_mean_size": 61.5, "mean_absolute_difference_in_changes_between_members_as_percent_of_their_mean_size": 14.5}, "HSE06 against r²SCAN": {"on_each_member's_sign": {"agree": 2, "disagree": 0}, "on_each_pair's_order": {"agree": 1, "disagree": 0}, "mean_difference": -1.9, "mean_absolute_difference_as_percent_of_the_mean_size": 96.9, "mean_absolute_difference_in_changes_between_members_as_percent_of_their_mean_size": 3.6}, "r²SCAN with spin–orbit coupling against r²SCAN": {"on_each_member's_sign": {"agree": 1, "disagree": 1}, "on_each_pair's_order": {"agree": 1, "disagree": 0}, "mean_difference": -3.41, "mean_absolute_difference_as_percent_of_the_mean_size": 174.0, "mean_absolute_difference_in_changes_between_members_as_percent_of_their_mean_size": 10.2}}}, {"quantity": "the transverse magnetoresistance at 295 K, in 10 T and for a path of 10 nm, in %", "methods_and_checks": ["Plane-wave PAW DFT, on perfect crystals at zero pressure, some of which may really be disordered, or stable only at another pressure or temperature. The main method is r²SCAN. Every method takes the main one's 0 K lattice. The transport is semiclassical, and the scattering isn't calculated: all states are assumed to have equal paths. It's a mean over three axes at right angles, and has no lab check."], "members": [{"member": "Rb3Cu8Se6 (C2/m)", "note": "In HSE06 the program warned of a possible lower state, with a gap or unpaired spins, though true metals can get that warning too. None was searched for.", "r²SCAN": 2.5, "PBEsol": 2.5, "LAK": 2.5, "HSE06": 2.5, "r²SCAN with spin–orbit coupling": 1.8}, {"member": "Cs3Cu8Se6 (C2/m)", "note": "In HSE06 the program warned of a possible lower state, with a gap or unpaired spins, though true metals can get that warning too. None was searched for.", "r²SCAN": 2.8, "PBEsol": 2.8, "LAK": 2.8, "HSE06": 2.8, "r²SCAN with spin–orbit coupling": 1.9}], "agreement": {"margin": 0.01, "all methods": {"on_each_member's_sign": {"agree": 2, "disagree": 0}, "on_each_pair's_order": {"agree": 1, "disagree": 0}}, "PBEsol against r²SCAN": {"on_each_member's_sign": {"agree": 2, "disagree": 0}, "on_each_pair's_order": {"agree": 1, "disagree": 0}, "mean_difference": 0.0, "mean_absolute_difference_as_percent_of_the_mean_size": 0.0, "mean_absolute_difference_in_changes_between_members_as_percent_of_their_mean_size": 0.0}, "LAK against r²SCAN": {"on_each_member's_sign": {"agree": 2, "disagree": 0}, "on_each_pair's_order": {"agree": 1, "disagree": 0}, "mean_difference": 0.0, "mean_absolute_difference_as_percent_of_the_mean_size": 0.0, "mean_absolute_difference_in_changes_between_members_as_percent_of_their_mean_size": 0.0}, "HSE06 against r²SCAN": {"on_each_member's_sign": {"agree": 2, "disagree": 0}, "on_each_pair's_order": {"agree": 1, "disagree": 0}, "mean_difference": 0.0, "mean_absolute_difference_as_percent_of_the_mean_size": 0.0, "mean_absolute_difference_in_changes_between_members_as_percent_of_their_mean_size": 0.0}, "r²SCAN with spin–orbit coupling against r²SCAN": {"on_each_member's_sign": {"agree": 2, "disagree": 0}, "on_each_pair's_order": {"agree": 1, "disagree": 0}, "mean_difference": -0.8, "mean_absolute_difference_as_percent_of_the_mean_size": 30.2, "mean_absolute_difference_in_changes_between_members_as_percent_of_their_mean_size": 66.7}}}]}